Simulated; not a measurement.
{"formula": "Cu2S", "space_group": "P2_1", "property": "Bader charges", "method": {"name": "r²SCAN, with Bader's analysis of the density", "program": "our DFT code", "known_error": "In our tests on over 100 crystals, our DFT code's and VASP's mean charges of an element differed by 0.01 e in the median, and by about 0.3 e at most, in perchlorates, where our DFT code's match a calculation with all the electrons."}, "notes": ["Sites are numbered by element in the order of the structure's list, and are given only where an element's atoms differ by 0.05 e or more.", "A Bader charge is not an oxidation state: in a salt it's usually smaller, and in an alloy it also counts how the atoms share the space.", "Our own script averages the atoms' charges, and gives any maximum of the density on a bond between two like atoms of a non-metal or metalloid to those atoms.", "Electrons between the atoms, as in an electride, count as an atom's unless the density has a maximum there.", "The remaining notes are on the crystal's structure and ground state.", "r²SCAN puts Cu's and Ag's filled d levels too high, so such a compound's gap is typically 0.6 to 1.1 eV too narrow, and can close."], "caution": "The crystal's structure or ground state is in some doubt; see the notes after the results.", "structure": {"cell": {"a": 3.968, "b": 5.069, "c": 4.957, "beta": 100.2}, "sites": [["Cu", "2a", 0.0132, 0, 0.4613], ["Cu", "2a", 0.1097, 0.8574, 0.9832], ["S", "2a", 0.3111, 0.2188, 0.7975]], "relaxed_in": "r²SCAN", "starting_structure": "a calculated one from the Alexandria database"}, "values": {"mean_charges_e": {"Cu": 0.39, "S": -0.78}, "charges_of_unlike_sites_e": {"Cu1": 0.35, "Cu2": 0.42}, "mean_basin_volumes_Å3": {"Cu": 14.1, "S": 20.8}}, "ground_state": {"method": "r²SCAN", "program": "our DFT code", "energy_above_hull_meV_per_atom": 34, "magnetic_order": "none"}, "notes_on_the_results": {"notes": ["The remaining notes are on the crystal's structure and ground state.", "Another structure of this formula, one from the Materials Project in space group P2_1/c, lies 15 meV per atom below the crystal.", "Another structure of this formula, one from the Materials Project in space group P4_32_12, lies 9 meV per atom below the crystal."]}, "run_times": {"this_property": ["Our DFT code, r²SCAN single point with Bader charges (6 atoms, 882 k-points): 52 s on 4 vCPUs (Intel Xeon)."]}}